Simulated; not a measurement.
{"formula": "Y2Rh6BC", "space_group": "Fm-3m", "property": "Raman spectrum", "method": {"name": "harmonic modes at Γ, from force constants by perturbation theory in r²SCAN", "program": "The DFT code, with our own scripts for the modes and their symmetries", "known_error": "In our tests on 8 metals, half of 23 measured Raman lines were met within 2.1%, but three were 13 to 15% off."}, "notes": ["The lines' areas aren't calculated.", "The k-points can move a metal's low modes far: in our tests a denser mesh raised one by half in one metal, and made a large imaginary one real in another."], "caution": "Some of these results are doubtful; see the notes after them.", "values": {"lines_allowed_by_symmetry": 4, "strongest_line_cm-1": null, "strongest_line_percent_of_area": null, "strongest_line_efficiency_1e-9_per_cm_per_sr": null, "total_efficiency_1e-9_per_cm_per_sr": null, "lines": [{"frequency_cm-1": 102, "symmetry": "T2g", "kinetic_energy_and_motion": "Rh 56%, Y 44%"}, {"frequency_cm-1": 162, "symmetry": "Eg", "kinetic_energy_and_motion": "Rh 100%"}, {"frequency_cm-1": 184, "symmetry": "T2g", "kinetic_energy_and_motion": "Y 56%, Rh 44%"}, {"frequency_cm-1": 275, "symmetry": "A1g", "kinetic_energy_and_motion": "Rh 100%"}], "optical_modes_by_where_symmetry_allows_them": {"Raman": "A1g + Eg + 2T2g", "infrared": "4T1u", "neither Raman nor infrared": "T1g + T2u"}}, "structure": {"cell": {"a": 8.326}, "sites": [["Y", "8c", 0.25, 0.25, 0.25], ["Rh", "24e", 0.2529, 0, 0], ["B", "4a", 0, 0, 0], ["C", "4b", 0.5, 0.5, 0.5]], "relaxed_in": "r²SCAN", "starting_structure": "a guess, made by putting other elements into another crystal's structure, and relaxing or resizing it with learned potentials"}, "ground_state": {"method": "r²SCAN", "program": "dft", "energy_above_hull_meV_per_atom": 0, "magnetic_order": "none"}, "notes_on_the_results": {"notes": ["In r²SCAN the crystal has no gap, so any laser would be in resonance.", "A separate calculation of its harmonic spectrum, by frozen waves, found no imaginary mode at its own wavevectors."]}, "run_times": {"this_property": ["r²SCAN DFPT Γ-point phonons with their ground state (10 atoms, 9×9×9 k-mesh): 5.3 min on 16 vCPUs (AMD EPYC)."]}}